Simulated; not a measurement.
{"formula": "Cu2BeSiTe4", "space_group": "I-42m", "property": "point defect", "of": {"defect": "Ni on Cu's site"}, "method": {"name": "HSE06 supercell at one k-point, with the atoms held where r²SCAN+rVV10 left them after a search in PBEsol, and corrected for its size", "program": "VASP 6.6.1, with our DFT code for the band gap and the permittivities, and pydefect 0.10.1 for the correction", "known_error": "Twelve levels of V to Ni in five semiconductors, none an oxide or halide, lay 0.2 eV too near the valence band on average and up to 0.75."}, "notes": ["Charges from +3 to −1 were calculated, in a supercell of 48 atoms whose images lie 10.9 Å apart. There, at one mean-value k-point, away from Γ, VASP relaxed 23 defect structures with PBEsol, and then, with r²SCAN+rVV10, the best at each charge that the defect held. A relaxation stops, often at its first step in the second functional, once it is predicted to gain under 4 meV more in the first or 8 meV in the second, and that gain is counted. One that runs out of steps may have up to 50 meV left. The size correction (after Kumagai and Oba) uses a static permittivity of 11.9 to 12.0 by axis.", "Where Ni has a partly filled d or f shell, its levels are less sure, since its structures and spins come from semilocal functionals, and a hybrid too can misplace such a shell.", "Only the nearest neighbours are listed, so longer bonds may be left out.", "The remaining notes are on the crystal's structure and ground state.", "The ground state's two gaps alone don't show whether spin–orbit coupling has inverted the bands.", "r²SCAN+rVV10 puts Cu's and Ag's filled d levels too high, so such a compound's gap is typically 0.6 to 1.1 eV too narrow, and can close.", "With spin–orbit coupling a gap in r²SCAN+rVV10 is usually too narrow, unless the bands are inverted, so it needn't be nearer the real one than the gap without."], "structure": {"cell": {"a": 5.786, "c": 11.838}, "sites": [["Cu", "4d", 0, 0.5, 0.25], ["Be", "2a", 0, 0, 0], ["Si", "2b", 0, 0, 0.5], ["Te", "8i", 0.244, 0.244, 0.1245]], "relaxed_in": "r²SCAN+rVV10", "starting_structure": "a calculated one, made by putting other elements into a structure from the Materials Project or the Crystallography Open Database and relaxing it with the learned potential PET-OMat"}, "values": {"host_band_gap_eV": 0.82, "stable_charges": [0], "transition_levels": []}, "ground_state": {"method": "r²SCAN+rVV10", "program": "our DFT code", "energy_above_hull_meV_per_atom": 33, "magnetic_order": "none"}, "notes_on_the_results": {"notes": ["VASP then ran HSE06 on four of the defect's structures and on the perfect cell, with the atoms held. Those are the states that were stable in r²SCAN or might become so, with any other spin that lay lowest in PBEsol but that neither of the two could hold, and the hybrid hasn't tested any other charge. The valence-band top is the perfect cell's highest level, moved by r²SCAN's step from its k-point to the true top, and the gap of 0.8 eV is HSE06's by our DFT code. These values leave out spin–orbit coupling, which narrows the ground state's gap by 0.16 eV.", "The defect is neutral at every Fermi level, with no level found in the gap. No positive state was found to be stable in the gap (though the crossing (+1/0) lies only 0.20 eV inside the valence band). No negative state was found to be stable in the gap (though the crossing (0/−1) lies only 0.46 eV inside the conduction band).", "Counting from the valence-band top, the study from r²SCAN+rVV10's energies, in the same gap, has (+1/0) at 0.10 eV; (0/−1) at 0.76 eV.", "At a charge of 0, with one unpaired electron and 92% of the atoms' spin on one Ni, it has 4 Te at 2.48 to 2.51 Å, where Cu had 4 Te at 2.53 Å.", "In HSE06 some of the charge is in a band at a charge of +3, so that state is left out."]}, "run_times": {"this_property": ["Our DFT code, r²SCAN single point, 2 runs (8 atoms): 6 s (75 k-points) and 17 s (200 k-points) on 4 vCPUs.", "Our DFT code, r²SCAN single point with band energies, 3 runs (8 atoms): from 8 s (5×5×5 k-mesh, bands at 4 k-points) to 18 s (147 k-points, bands at 71 k-points) on 4 vCPUs, summing to 35 s.", "Our DFT code, HSE06 single point with band energies (8 atoms, 75 k-points, bands at 3 k-points): 89 s on 16 vCPUs (AMD EPYC).", "Our DFT code, HSE06 single point (8 atoms, 75 k-points): 22 s on 16 vCPUs (AMD EPYC).", "Our DFT code, r²SCAN DFPT Γ-point phonons, permittivity and Born charges with their ground state (8 atoms, 200 k-points, further k-points of its own for the field's response): 2.7 min on 4 vCPUs (AMD EPYC 9R45).", "pydefect, finite-size charge corrections, 27 runs: 1 to 3 s each on 4 vCPUs (AMD EPYC), summing to 62 s.", "Its runs, timed or not, include those on the perfect crystal, and the semilocal search for the defect's structures."]}}